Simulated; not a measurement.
{"formula": "C2H8BrN", "space_group": "C2/c", "property": "orbital make-up of the electronic states", "method": {"name": "r²SCAN+rVV10, with Löwdin's projections of the states", "program": "our DFT code", "known_error": "In our tests on 61 crystals, our DFT code and VASP agreed within 0.05 eV on a centre and 1 point on a share nine times in ten, but another choice of orbitals often changes a share by 10 to 60% of itself, and typically moves a centre by 0.1 eV, or by 0.3 for an early metal's d and 0.7 for a metal's p."}, "notes": ["Our DFT code projects the states on free atoms' orbitals, made orthogonal by Löwdin's method, and our own script averages over energy, so counts and shares are approximate.", "A shell's centre is the mean energy of the middle 80% of its filled states, over all its element's atoms, and its marks are the means around their 10% and 90% points. Its count includes its share of the bonds, so a formally empty shell has one too.", "Energies are from the valence-band top, and states are counted down to −12 eV. A shell may have gaps between its marks, so its centre is a mean and needn't be a level. Weight in a distant band can pull a mark far out, and the centre too.", "The shares of the highest filled and the lowest empty state are means over any states that are degenerate with them. Those within 0.3 eV can differ, since a flatter band nearby can outweigh that state.", "These states are calculated without spin–orbit coupling, which would split Br 4p.", "The remaining notes are on the crystal's structure and ground state.", "In a crystal of molecules, the gap in r²SCAN+rVV10 was typically 35 to 45% narrower than by G₀W₀ in our tests."], "caution": "Some of these results are doubtful; see the notes after them.", "structure": {"cell": {"a": 13.714, "b": 5.362, "c": 13.204, "beta": 93.2}, "sites": [["C", "8f", 0.0669, 0.1734, 0.1373], ["C", "8f", 0.1354, 0.2131, 0.5675], ["H", "8f", -0.0049, 0.0877, 0.1401], ["H", "8f", 0.0632, 0.2978, 0.5661], ["H", "8f", 0.0745, 0.2609, 0.0638], ["H", "8f", 0.0783, 0.3094, 0.1981], ["H", "8f", 0.1465, 0.1195, 0.4959], ["H", "8f", 0.136, 0.1151, 0.719], ["H", "8f", 0.1916, 0.3538, 0.5826], ["H", "8f", 0.2115, 0.0532, 0.1515], ["N", "8f", 0.1419, 0.0249, 0.6498], ["Br", "8f", 0.1333, 0.3396, 0.8615]], "relaxed_in": "r²SCAN+rVV10", "starting_structure": "a measured one from the Crystallography Open Database"}, "values": {"filled_shells": {"C 2p": {"electrons_per_atom": 3.2, "centre_eV": -4.94, "lower_mark_eV": -7.7, "upper_mark_eV": -3.8}, "H 1s": {"electrons_per_atom": 0.6, "centre_eV": -5.52, "lower_mark_eV": -10.7, "upper_mark_eV": -3.8}, "N 2p": {"electrons_per_atom": 3.5, "centre_eV": -7.1, "lower_mark_eV": -10.1, "upper_mark_eV": -3.5}, "Br 4p": {"electrons_per_atom": 5.7, "centre_eV": -0.45, "lower_mark_eV": -0.8, "upper_mark_eV": -0.2}}, "shares_within_0.3_eV_of_the_valence_band_top_percent": {"Br 4p": 93, "N 2p": 3, "C 2p": 3, "H 1s": 1, "the rest": 1}, "shares_within_0.3_eV_of_the_conduction_band_bottom_percent": {"H 1s": 42, "C 2p": 12, "Br 4p": 2, "N 2p": 1, "the rest": 43}, "shares_of_the_highest_filled_state_percent": {"Br 4p": 92, "N 2p": 4, "C 2p": 3, "H 1s": 1}, "shares_of_the_lowest_empty_state_percent": {"H 1s": 47, "C 2p": 8, "N 2p": 2, "Br 4p": 1, "the rest": 42}}, "ground_state": {"method": "r²SCAN+rVV10", "program": "our DFT code", "energy_above_hull_meV_per_atom": 85, "magnetic_order": "none"}, "notes_on_the_results": {"notes": ["What a shell has below the lowest energy that is counted, as in the 2s bands of N, O and F, is left out, so its count can be short. That limit may run through a band here, so the marks and centres of H 1s and N 2p may depend on it.", "The rest of the states lies in shells that aren't named, such as most elements' outer s, or in no orbital, as between the atoms. At the conduction-band bottom it is so large that the named shells are a poor description.", "The remaining notes are on the crystal's structure and ground state.", "Another structure of this formula, one from the Materials Project in space group P2_1/m, made of separate Br and C₂H₈N groups whose atoms are bonded differently, lies 38 meV per atom below the crystal."]}, "run_times": {"this_property": ["Our DFT code, r²SCAN+rVV10 single point with density of states (48 atoms, 75 k-points, 605-point k-mesh for the density of states): 88 s on 16 vCPUs (Intel Xeon)."]}}